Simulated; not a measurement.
{"formula": "LiBaHf2F11", "space_group": "I4/m", "property": "relaxed structure and formation energy", "method": {"name": "r²SCAN", "program": "dft", "known_error": "On oxides and halides in our tests, it missed measured formation enthalpies by 0.07 eV per atom and volumes by 1% on average. Its competing phases and elements may have used any of our builds. Put on one zero, their energies agreed within 0.13 meV per atom in nine of ten, but about one magnetic run in fifty ended in another state."}, "notes": ["A learned potential took the relaxation's first steps, and DFT finished it. No distortion of lower symmetry was looked for, except any that an order of spins or orbitals brings, so the crystal may be unstable against one.", "The values with spin–orbit coupling rest on a further run, with no atom moved. All the others leave it out.", "The hull is built from a list of measured and predicted phases of these elements, in the same method. Most of those were relaxed by a learned potential and then loosely by DFT, which in a few left the potential's cell as it was.", "In our tests the cohesive energies of 22 transition metals missed by 0.4 eV per atom on average, and a compound carries its elements' errors in proportion.", "A label such as F1 counts that element's sites, in the structure's order.", "The formation energy is relative to bcc Li, bcc Ba, hcp Hf and F₂ molecules.", "Our list of phases has no other structure of this formula, so none was compared.", "The gap of a halide in r²SCAN is typically 25 to 35% too narrow, by our tests."], "structure": {"cell": {"a": 8.152, "c": 11.242}, "sites": [["Li", "4d", 0, 0.5, 0.25], ["Ba", "4e", 0, 0, 0.1929], ["Hf", "8h", 0.215, 0.3635, 0], ["F", "4c", 0, 0.5, 0], ["F", "8h", 0.12, 0.8123, 0], ["F", "16i", 0.0734, 0.2055, 0.3958], ["F", "16i", 0.1111, 0.3257, 0.1637]], "relaxed_in": "r²SCAN", "before_relaxation": {"source": "a guess, made by putting other elements into another crystal's structure, and relaxing or resizing it with learned potentials", "space_group": "I4/m", "cell": {"a": 8.145, "c": 11.235}, "sites": [["Li", "4d", 0, 0.5, 0.25], ["Ba", "4e", 0, 0, 0.1933], ["Hf", "8h", 0.2147, 0.3633, 0], ["F", "4c", 0, 0.5, 0], ["F", "8h", 0.1195, 0.8126, 0], ["F", "16i", 0.0736, 0.2057, 0.3957], ["F", "16i", 0.1112, 0.3259, 0.1641]]}}, "values": {"formation_energy_eV_per_atom": -4.041, "energy_above_hull_meV_per_atom": 0, "cohesive_energy_eV_per_atom": 5.78, "band_gap_eV": 7.44, "gap_is_direct": true, "least_direct_gap_eV": 7.44, "density_g_per_cm3": 6.32, "volume_Å3_per_atom": 12.45, "magnetic_order": "none", "formation_energy_with_spin_orbit_eV_per_atom": -4.038, "band_gap_with_spin_orbit_eV": 7.42, "least_direct_gap_with_spin_orbit_eV": 7.42, "dimensions_of_bonding": 3, "is_polar": false, "nearest_neighbours_Å": {"Li–F": 1.94, "Hf–F": 2.0, "Ba–F": 2.82}, "neighbours": {"Li": "4 F at 1.94 Å [LiF₄ tetrahedron, angles 104 to 120°]", "Ba": "12 F (4 at 2.82, 4 at 2.83 and 4 at 2.89 Å)", "Hf": "8 F at 2.00 to 2.17 Å [HfF₈ square antiprism]", "F1": "2 Hf at 2.08 Å (180° apart)", "F2": "1 Hf at 2.00 Å and 2 Ba at 2.83 Å", "F3": "2 Hf at 2.16 and 2.17 Å (114° apart) and 1 Ba at 2.89 Å", "F4": "1 Li at 1.94 Å, 1 Hf at 2.05 Å and 1 Ba at 2.82 Å"}, "shortest_distances_of_other_pairs_Å": {"Li–Hf": 3.49, "Hf–Hf": 3.64}, "lowest_mixture_of_other_formulas": [{"formula": "BaHfF6", "space_group": "P2_1/c", "share_of_atoms": 0.533, "formation_energy_eV_per_atom": -4.192, "structure_is_by_analogy": true}, {"formula": "Li2HfF6", "space_group": "P-31m", "share_of_atoms": 0.3, "formation_energy_eV_per_atom": -3.712}, {"formula": "HfF4", "space_group": "P4_2/m", "share_of_atoms": 0.167, "formation_energy_eV_per_atom": -4.076, "structure_is_by_analogy": true}], "energy_above_that_mixture_meV_per_atom": -13}, "notes_on_the_results": {"notes": ["Through its 4 F, Li shares corners with 4 Ba and 4 Hf. Through its 12 F, Ba shares a face with 1 Ba, edges with 8 Hf, and corners with 4 Li. Through its 8 F, Hf shares edges with 4 Ba and 2 Hf, and corners with 2 Li and 1 Hf.", "The HfF₄ in the mixture lies 6 meV per atom below a measured form, which is in space group C2/c (COD 1539700).", "The relaxed crystal is itself among the listed phases, one built by analogy with a form of LiBaZr₂F₁₁.", "No moments survive from a start with parallel spins.", "The band gap is direct, at Γ."]}, "run_times": {"relaxation_and_ground_state": ["The learned potential PET-MAD, first guess at the structure, which DFT may not use (30 atoms): 14 s on 4 vCPUs (Intel Xeon).", "r²SCAN single point, 2 runs (30 atoms): 14 s (16 k-points) and 27 s (3×3×3 k-mesh, spin-polarised) on 4 vCPUs (Intel Xeon).", "r²SCAN single point (30 atoms, 5×5×5 k-mesh): 14 s on 16 vCPUs (Intel Xeon).", "r²SCAN relaxation (30 atoms, 3×3×3 k-mesh, 4 steps): 8 s on 16 vCPUs (Intel Xeon).", "r²SCAN single point with band energies, 2 runs (30 atoms, 3×3×3 k-mesh): 14 s (bands at 18 k-points) and 22 s (bands at 44 k-points) on 16 vCPUs (Intel Xeon).", "r²SCAN+SOC single point with band energies (30 atoms, 16 k-points, bands at 8 k-points): 20 s on 16 vCPUs (Intel Xeon).", "Together these used 24 vCPU-minutes."]}}